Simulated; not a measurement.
{"material": "amorphous Ga₈₇Sn₁₃ oxide", "family": "amorphous oxide semiconductors", "design": {"base": "Ga", "second": "Sn", "second_percent": 13, "third": null, "third_percent": 0, "fourth": null, "fourth_percent": 0}, "nominal_atomic_percent": {"Ga": 33.92, "O": 61.01, "Sn": 5.07}, "method": "The learned potential PET-MAD-S 1.6 cooled 6 melts of about 100 atoms (starting temperature 2800 to 3200 K) at 63 to 71 K/ps, with its pressure corrected to DFT's, to 45% of their starting temperature, and then to 300 K in a few ps. r²SCAN+rVV10 then relaxed each glass's atoms and volume at 0 K. Springs kept the hot anions from pairing. So fast a quench leaves more disorder than a real glass has, and the composition may really crystallise or unmix. VASP then calculated the cells in r²SCAN+rVV10 at one k-point, without spin. A cell counts as relaxed if no force is over 0.15 eV/Å. A learned potential proposes how the ions follow a strain or a field, and directions in which it slides are pinned. That can leave one cell's modulus a fifth too high. The moduli are Voigt's averages, an upper bound. Neighbours are counted within 1.32 times the cation's usual distance to its three nearest anions, and their means are over the cations. The mean bond length averages each kind of bond's median. The formation energy is from the elements' crystals and molecules, whose runs had their own cutoff and k-meshes, with no correction. The electrons' responses are plain r²SCAN's. The spectrum is of independent electrons on a finer mesh, with the empty bands raised by HSE06's shift. Tauc's line is fitted where α is 30,000 to 200,000 per cm, and no gap is given where it ends well below the cells' lowest transitions. The index is at 633 nm, from ε∞ in a finite field, with that spectrum's dispersion.", "check_against_measurements": {"summary": "Against measurements on dense films and bulk glasses of oxides and oxynitrides, this method's mean error, and its root-mean-square error in a change, were: density 1% low and 5% (45 cases); Young's modulus 18% low and 21% (29 cases); index 1% high and 3% (34 cases); dielectric constant κ 3% low and 37% (76 cases); Tauc gap 13% low and 23% (31 cases, and 1 with no value). Over amorphous materials of all sorts, they were 1% high and 2% for 50 bond lengths, and 1% high and 13% for 53 coordination numbers. No formation energy or thermal conductivity was compared.", "properties": {"density": {"bar": "met", "least_change_taken_as_resolved": "12%"}, "Young's modulus": {"bar": "missed, with an error in a change of 21% (23% among films), against a bar of 11% and 64% for predicting no change", "least_change_taken_as_resolved": "26%"}, "refractive index": {"bar": "missed, with an error in a change of 4.1% among films, against a bar of 3.5% and 19% for predicting no change", "least_change_taken_as_resolved": "7%"}, "dielectric constant κ": {"bar": "missed, with an error in a change of 37% (45% among films), against a bar of 15% and 90% for predicting no change", "least_change_taken_as_resolved": "57%"}, "mean bond length": {"bar": "missed, with an error in a change of 2.7% among films, against a bar of 2% and 22% for predicting no change", "least_change_taken_as_resolved": "4%"}, "mean coordination number": {"bar": "missed, with an error in a change of 13% (15% among films), against a bar of 10% and 69% for predicting no change", "least_change_taken_as_resolved": "17%"}}}, "density_g_per_cm3": {"mean": 5.51, "standard_error": 0.027, "cells": 6}, "youngs_modulus_gpa": {"mean": 119.438, "standard_error": 4.337, "cells": 6}, "refractive_index": {"mean": 1.923, "standard_error": 0.006, "cells": 4}, "static_dielectric_constant": {"mean": 11.403, "standard_error": 0.397, "cells": 4}, "mean_coordination": {"mean": 4.782, "standard_error": 0.027, "cells": 6}, "mean_bond_length_angstrom": {"mean": 1.921, "standard_error": 0.001, "cells": 6}, "formation_energy_ev_per_atom": {"mean": -1.972, "standard_error": 0.006, "cells": 6}, "reuss_lower_bound_on_youngs_modulus_gpa": 111.379, "neighbours": {"Ga": {"O": {"number": 4.632, "median_distance_angstrom": 1.896}}, "O": {"Ga": {"number": 2.582, "median_distance_angstrom": 1.896}, "Sn": {"number": 0.475, "median_distance_angstrom": 2.059}}, "Sn": {"O": {"number": 5.8, "median_distance_angstrom": 2.059}}}, "notes_on_the_results": {"remarks": ["HSE06's highest filled and lowest empty levels at Γ, which may be a defect's, lie 3.23, 3.32, 3.12, 3.54 eV apart in the cells. It puts the six levels on each side of the gap 1.22 eV further apart, on average, than r²SCAN does.", "No Tauc gap is given, since the fitted line ends below the cells' lowest transitions.", "The cells' own indices are 1.929, 1.931, 1.925, 1.906, and those cells' mean density is 5.508 g/cm³."]}, "run_times": ["melt and quench on the learned potential PET-MAD-S 1.6 (with VASP's single points, to correct its pressure), 5 runs (100 atoms): 2,048 to 2,510 s each on 16 vCPUs (AMD EPYC, Intel Xeon).", "r²SCAN+rVV10 relaxation in VASP, 6 runs (100 atoms): 845 to 2,020 s each on 16 vCPUs (AMD EPYC, Intel Xeon).", "r²SCAN response to a field in VASP, 4 runs (100 atoms): 1,281 to 2,639 s each on 16 vCPUs (AMD EPYC, Intel Xeon).", "r²SCAN+rVV10 force constants in VASP, 4 runs (100 atoms): 1,222 to 1,930 s each on 16 vCPUs (AMD EPYC, Intel Xeon).", "r²SCAN+rVV10 elastic constants in VASP, 6 runs (100 atoms): 2,298 to 2,984 s each on 16 vCPUs (AMD EPYC).", "HSE06 levels in VASP, 4 runs (100 atoms): 233 to 271 s each on 16 vCPUs (AMD EPYC, Intel Xeon).", "r²SCAN optical spectrum in VASP, 4 runs (100 atoms): 1,878 to 2,565 s each on 16 vCPUs (AMD EPYC).", "melt and quench on the learned potential PET-MAD-S 1.6 (100 atoms): 1,802 s on 16 vCPUs (Intel Xeon)."]}